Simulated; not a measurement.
{"series": "Core levels after a step on hydroxylated α-Al₂O₃(0001), with 15.3 bridging OH per nm²: AlCl₃ monomer loses one Cl after another, the first as it arrives from the gas", "what_changes": "the number of ligands already lost", "about": "These values are gathered from the members' own records, and the series may have further members that aren't given here. A pair of members is compared in the methods that have both. The methods disagree on it if two put it in opposite orders, each by more than any stated margin, and it's otherwise too close to tell if one is within that margin. Signs are counted likewise. A percentage is null where the mean size is within the margin. Agreement between methods doesn't show that they're right.", "quantities": [{"quantity": "Al 2p3/2 binding energy from the clean face's vacuum level, in eV", "methods_and_checks": ["Plane-wave PAW DFT in VASP 6.6.1, as the difference of total energies with and without a core hole, corrected on a surface for the hole's periodic images. Each functional takes the same structure, which r²SCAN+rVV10 in our DFT code relaxed, mostly from a learned potential's proposal. Each element's binding energies are tied to one measured line, so the functionals' agreement on their size shows little, and it's their changes between members that test them. The runs have a frozen core, and on our test molecules r²SCAN's 2p shifts of Al, Si, P and S were on average 6 to 7% larger than all-electron PySCF's, by up to 0.6 eV, and some metals' were off by as large a share or more. A small shift whose initial- and final-state parts nearly cancel can be off by a larger one. A member with unlike atoms of an element gives the sort that its note names. Unless the quantity names an element, that atom can be of another element from one member to the next, as the one that binds comes first. Outside metals each face has its own zero, its vacuum level, so a change of binding energy between faces includes that of their potentials, and spectra wouldn't show it as it stands. Members can differ in their site and coverage, and their own records have the known errors."], "members": [{"member": "0", "note": "2p3/2 of Al in AlCl2, bonded to 2 Cl, and to 3 O of the surface; its sort is unchecked against measurements", "r²SCAN": 78.68, "HSE06": 78.61, "PBEsol": 78.43}, {"member": "2", "note": "2p3/2 of Al, bonded to 3 O and Al of the surface; its sort is unchecked against measurements", "r²SCAN": 77.43, "HSE06": 77.37, "PBEsol": 77.23}], "agreement": {"margin": 0.1, "all methods": {"on_each_member's_sign": {"agree": 2, "disagree": 0}, "on_each_pair's_order": {"agree": 1, "disagree": 0}}, "HSE06 against r²SCAN": {"on_each_member's_sign": {"agree": 2, "disagree": 0}, "on_each_pair's_order": {"agree": 1, "disagree": 0}, "mean_difference": -0.065, "mean_absolute_difference_as_percent_of_the_mean_size": 0.1, "mean_absolute_difference_in_changes_between_members_as_percent_of_their_mean_size": 0.8}, "PBEsol against r²SCAN": {"on_each_member's_sign": {"agree": 2, "disagree": 0}, "on_each_pair's_order": {"agree": 1, "disagree": 0}, "mean_difference": -0.225, "mean_absolute_difference_as_percent_of_the_mean_size": 0.3, "mean_absolute_difference_in_changes_between_members_as_percent_of_their_mean_size": 4.0}}}, {"quantity": "shift from the substrate's own line, of a surface atom that the species has changed, in eV", "methods_and_checks": ["Plane-wave PAW DFT in VASP 6.6.1, as the difference of total energies with and without a core hole, corrected on a surface for the hole's periodic images. Each functional takes the same structure, which r²SCAN+rVV10 in our DFT code relaxed, mostly from a learned potential's proposal. Each element's binding energies are tied to one measured line, so the functionals' agreement on their size shows little, and it's their changes between members that test them. The runs have a frozen core, and on our test molecules r²SCAN's 2p shifts of Al, Si, P and S were on average 6 to 7% larger than all-electron PySCF's, by up to 0.6 eV, and some metals' were off by as large a share or more. A small shift whose initial- and final-state parts nearly cancel can be off by a larger one. A member with unlike atoms of an element gives the sort that its note names. Unless the quantity names an element, that atom can be of another element from one member to the next, as the one that binds comes first. Outside metals each face has its own zero, its vacuum level, so a change of binding energy between faces includes that of their potentials, and spectra wouldn't show it as it stands. Members can differ in their site and coverage, and their own records have the known errors."], "members": [{"member": "0", "note": "1s of surface O bonded to 2 Al, and to Al of the species; its sort is unchecked against measurements", "r²SCAN": -0.12, "HSE06": -0.13, "PBEsol": -0.13}, {"member": "2", "note": "2p3/2 of surface Al bonded to 6 O, and to Al of the species; its sort is unchecked against measurements", "r²SCAN": 0.12, "HSE06": 0.1, "PBEsol": 0.1}], "agreement": {"margin": 0.1, "all methods": {"on_each_member's_sign": {"agree": 1, "disagree": 0, "too_close_to_tell": 1}, "on_each_pair's_order": {"agree": 1, "disagree": 0}}, "HSE06 against r²SCAN": {"on_each_member's_sign": {"agree": 1, "disagree": 0, "too_close_to_tell": 1}, "on_each_pair's_order": {"agree": 1, "disagree": 0}, "mean_difference": -0.015, "mean_absolute_difference_as_percent_of_the_mean_size": 12.5, "mean_absolute_difference_in_changes_between_members_as_percent_of_their_mean_size": 4.2}, "PBEsol against r²SCAN": {"on_each_member's_sign": {"agree": 1, "disagree": 0, "too_close_to_tell": 1}, "on_each_pair's_order": {"agree": 1, "disagree": 0}, "mean_difference": -0.015, "mean_absolute_difference_as_percent_of_the_mean_size": 12.5, "mean_absolute_difference_in_changes_between_members_as_percent_of_their_mean_size": 4.2}}}]}